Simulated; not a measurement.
{"formula": "Cs2KFeF6", "space_group": "Fm-3m", "property": "effective masses", "method": {"name": "r²SCAN+U without spin–orbit coupling or phonons, as the bare bands' conductivity masses, averaged over each edge's carriers at 300 K", "program": "The DFT code and BoltzTraP2 26.3.1"}, "notes": ["The distance to the next band is the least at one k-point, among the states within 0.1 eV of the edge.", "A density-of-states mass is that of one band with both spins which would hold as many carriers.", "The moments are held in their order, which a real crystal may have lost at 300 K. Another order, even of nearly the same energy, can halve or double a heavy mass.", "Values are capped at 50 mₑ. A heavier mass is only rough, and the interpolation's noise can make it far too light.", "These masses can depend strongly on the U, and with the same U two codes differed by a quarter in one of our tests. Real carriers in such a crystal may hop as small polarons, which are left out.", "The remaining notes are on the crystal's structure and ground state.", "In our tests on five chlorides and bromides, the gap in r²SCAN with a U was up to 1.5 eV too narrow. We have tested no fluoride, whose gap may be several eV too narrow.", "r²SCAN+U can choose the wrong magnetic order, or give one to a crystal that really has none."], "caution": "Some of these results are doubtful; see the notes after them.", "values": {"electron_mass_mₑ": "over 50", "electron_density_of_states_mass_mₑ": 25, "effective_density_of_conduction_states_at_300_K_per_cm3": 3.2e+21, "conduction_bottom_at": "X", "distance_to_the_next_conduction_band_of_its_spin_eV": 0.0, "distance_to_the_conduction_bottom_of_the_other_spin_eV": 2.84, "hole_mass_mₑ": 6.0, "hole_density_of_states_mass_mₑ": 16, "effective_density_of_valence_states_at_300_K_per_cm3": 1.6e+21, "valence_top_at": "L", "distance_to_the_next_valence_band_of_its_spin_eV": 0.0, "distance_to_the_valence_top_of_the_other_spin_eV": 0.91}, "structure": {"cell": {"a": 9.044}, "sites": [["Cs", "8c", 0.25, 0.25, 0.25], ["K", "4a", 0, 0, 0], ["Fe", "4b", 0.5, 0.5, 0.5], ["F", "24e", 0.2844, 0, 0]], "relaxed_in": "r²SCAN+U (U = 2.5 eV on Fe)", "starting_structure": "a calculated one from the Materials Project"}, "ground_state": {"method": "r²SCAN+U", "program": "dft", "energy_above_hull_meV_per_atom": 0, "magnetic_order": "ferromagnetic", "kind_of_order_is_decided_in_this_method": false}, "notes_on_the_results": {"notes": ["Electrons, whose edge lies at X: 54 mₑ in all directions. Their density-of-states mass, that of one band with both spins which would hold as many carriers as all their valleys do, is 25.1 mₑ. At the edge's own wavevector, the next band of its spin lies 0.07 eV higher. Among the states within 0.1 eV of the edge, that vertical distance falls to zero. The other spin's edge lies about 2.84 eV higher.", "Two bands of one spin meet at the valence top.", "The remaining notes are on the crystal's structure and ground state.", "The magnetic order is undecided, since the lowest states are too close to rank with confidence.", "The gap depends on the order: in r²SCAN+U and on the same k-points, another state, with opposed spins and no net moment, has a gap that is 0.09 eV wider."], "on_the_method": {"known_error": "We have no test on magnets or on bands as narrow as its electrons' and holes', whose masses depend strongly on the functional and the U, and whose real carriers often hop as small polarons."}}, "run_times": {"this_property": ["r²SCAN+U single point with band energies, 2 runs (10 atoms, 6×6×6 k-mesh, spin-polarised): 10 s (bands at 20 k-points) and 10 s (bands at 1 k-point) on 4 vCPUs (AMD EPYC).", "r²SCAN+U single point with band energies, 4 runs (10 atoms, 6×6×6 k-mesh, spin-polarised): from 9 s (bands at 57 k-points) to 23 s (bands at 320 k-points) on 16 vCPUs (AMD EPYC), summing to 61 s.", "BoltzTraP2, band interpolation and Boltzmann transport (10 atoms, 5 bands, 161 irreducible k-points): 6 s on 4 vCPUs (AMD EPYC).", "Together these used 18 vCPU-minutes."]}}